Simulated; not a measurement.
{"film": "amorphous In–Ga–Zn oxide (In:Ga:Zn = 1:1:4)", "defect": "an oxygen vacancy", "method": "Plane-wave PAW DFT in VASP 6.6.1, with the potentials In_d, Ga_d_GW, Zn, O and H, at 450 eV, in a periodic amorphous cell of about 72 metal atoms, made self-consistent at the one k-point (¼, ¼, ¼). Each run begins with a rough one in PBEsol, which in a charged cell gives a BRMIX warning, as it starts from neutral atoms. Every run is a single point at a structure that r²SCAN relaxed in our DFT code, in a cell that a learned potential had quenched. A defect's structure is a minimum from a search about one site. It needn't be the lowest there, nor its charge the stable one. The cell has one defect for about 100 O, and a uniform background cancels any charge. Its O are matched to the perfect film's by the least movement, which also names any vacant site, and a distance from the defect is from the nearest of that site and its H. The O K edge is the absorption of X-rays by one O's 1s electron, in the dipole approximation, as the mean of three polarisations. The cell is made self-consistent, without spin, with a whole 1s electron or half of one taken from that O and from the cell, in the meta-GGA r²SCAN or LAK. With that density held, the empty levels are found at four special k-points. A line's energy is its level, plus the cost in total energy of the whole hole in the same functional, plus one constant for each method, which puts crystalline ZnO's highest peak at 537.6 eV, the median of seven published spectra, which span 1.1 eV. Lines are Gaussians, 1 eV wide at half height, and there are no vibrations or excitations of a second electron. Everything is for 528 to 548 eV. The edge is where the cross-section first reaches 0.25 Mb, the mean energy is weighted by it, and a peak is a maximum that stands out by 3% of the highest. An initial-state shift is the depth of r²SCAN's 1s level with no hole, less the mean in the perfect cell. For that, the levels of the half of the atoms that lie furthest from the defect are aligned with the perfect cell's. The O is the hydroxyl's, or at a vacancy the one within 4 Å whose level the vacancy changes most, up or down. It's compared with the O at the same site of the perfect film. A film's spectrum would be the mean over all its O. In, Ga and Zn count as bonded to O within 2.65, 2.35 and 2.5 Å, and to H within 2.45, 2.2 and 2.25, and H to O within 1.3.", "film's_making": "The film is modelled by 6 cubic, periodic and stoichiometric cells of 156 atoms, with no surface and no hydrogen of their own. A learned potential cooled each from a melt, at 10 K/ps from 1,900 to 700 K, at no pressure. 2 more of this film's cells were dropped for beginning to crystallise. r²SCAN relaxed the cells to zero pressure, though a cube keeps a shear stress of about 1 GPa, and aged them: it put a vacancy (neutral, and +2) or a proton at each O, or a hydride beside each metal atom, relaxed, undid that and relaxed again, and kept any form that was over 0.04 eV lower with no O–O or metal–metal bond. A wider search can still find lower ones. A sputtered or ALD film isn't made so, and its structure may differ.", "known_errors": "At three sites in r²SCAN with a whole hole, a 3×3×3 mesh in place of the four k-points changed the cross-section by 1% on average, and moved the edge and peaks by at most 0.1 eV, though a faint peak can come or go. No larger cell was tried, and no second code has repeated a spectrum.", "lab_check": "Six measured peaks of crystalline β-Ga₂O₃, In₂O₃ and Mg(OH)₂ were compared with our nearest ones. On the scale that we had fixed beforehand, from the highest peaks of ZnO and MgO, r²SCAN's with a whole hole were 1.0 eV off on average, or 30% of the peaks' spacing, which misses our bar of 15%. That matched different peaks of MgO, so after seeing the spectra we set the scale here on ZnO alone. On it the miss is 0.5 eV (15%) with a whole hole in either functional, which is no fresh test. Half a hole does as well on the oxides, but gives no separate first peak in the hydroxide. The heights weren't checked, and we found no measured spectrum of a film like these or of a defect.", "series": "O K edges: oxygen vacancies in amorphous In–Ga–Zn oxide (In:Ga:Zn = 1:1:4)", "cell": {"name": "cell 5, site 107", "atoms_with_no_defect": "In12 Ga12 Zn48 O84", "side_Å": 12.55, "film's_density_g/cm³": 5.7}, "charge": "0", "metals_about_the_vacant_site_in_the_perfect_film": "InGaZn2", "atoms_within_4_Å_of_the_defect_or_described_below,_by_their_numbers_in_this_cell,_xyz_in_Å": "the vacant site: 0.00 0.00 0.00; Ga 15: -0.32 1.54 -0.04; Zn 28: 0.14 -0.30 1.71; In 3: -0.93 -1.26 -1.45; O 116: 0.98 -2.14 -1.01; Zn 68: 2.47 -0.66 -0.17; O 140: 2.09 -0.78 1.73; O 85: 0.00 2.27 -1.78; O 103: -2.14 2.03 -0.07; O 146: 2.64 1.14 -0.87; O 122: -0.59 -2.22 1.94; O 107: 0.43 2.84 1.17; O 95: -2.84 -0.47 -1.22; Ga 13: -3.26 0.61 0.17; O 87: -2.84 -0.15 1.76; O 111: -0.57 0.73 3.22; O 99: -0.59 -0.44 -3.30; In 9: 0.43 -3.43 0.58; Zn 62: -2.61 -2.00 1.98; In 1: 1.98 3.03 -1.64", "O": "atom 116", "is": "the most changed O within 4 Å", "neighbours_(and_how_many_O_each_metal_has)": "Zn at 1.95 Å (4 O), In at 2.12 Å (4 O), In at 2.15 Å (4 O), Zn at 2.26 Å (4 O)", "from_the_defect_Å": 2.56, "in_the_perfect_film": "Zn at 1.92 Å (4 O), In at 2.10 Å (4 O), In at 2.14 Å (5 O), Zn at 2.27 Å (5 O)", "moved_from_there_Å": 0.16, "initial-state_shift_in_r²SCAN_eV": 1.08, "of_which_the_change_from_the_perfect_film_eV": 0.29, "absorption_in_the_perfect_film": {"cross-section_in_Mb_at_every_0.5_eV_from_528_eV": {"r²SCAN, whole hole": "0.00 0.00 0.00 0.00 0.00 0.02 0.08 0.16 0.31 0.68 1.04 0.99 0.82 0.85 0.93 1.00 0.96 0.79 0.66 0.61 0.57 0.51 0.43 0.37 0.38 0.44 0.47 0.44 0.36 0.29 0.28 0.31 0.32 0.33 0.41 0.53 0.52 0.45 0.40 0.37 0.36", "r²SCAN, half a hole": "0.00 0.00 0.00 0.00 0.00 0.03 0.11 0.23 0.41 0.71 0.93 0.86 0.84 0.93 1.05 1.21 1.18 1.01 0.91 0.86 0.76 0.65 0.53 0.49 0.51 0.55 0.57 0.51 0.41 0.36 0.35 0.34 0.33 0.39 0.53 0.59 0.56 0.50 0.44 0.41 0.41", "LAK, whole hole": "0.00 0.00 0.00 0.00 0.00 0.03 0.09 0.16 0.40 0.82 1.07 0.91 0.77 0.82 0.90 0.96 0.90 0.75 0.63 0.58 0.54 0.48 0.40 0.35 0.37 0.42 0.44 0.41 0.34 0.28 0.27 0.31 0.33 0.34 0.41 0.50 0.48 0.43 0.40 0.38 0.38"}, "peaks_in_eV_(and_Mb)": {"r²SCAN, whole hole": "533.1 (1.08), 535.6 (1.01), 541.0 (0.47), 545.7 (0.55)", "r²SCAN, half a hole": "533.0 (0.94), 535.7 (1.23), 540.9 (0.57), 545.5 (0.59)", "LAK, whole hole": "533.0 (1.07), 535.6 (0.97), 540.9 (0.44), 545.6 (0.51)"}, "edge_eV": {"r²SCAN, whole hole": 531.88, "r²SCAN, half a hole": 531.57, "LAK, whole hole": 531.76}, "mean_energy_eV": {"r²SCAN, whole hole": 538.4, "r²SCAN, half a hole": 538.49, "LAK, whole hole": 538.32}}, "absorption_with_the_defect": {"cross-section_in_Mb_at_every_0.5_eV_from_528_eV": {"r²SCAN, whole hole": "0.00 0.00 0.00 0.00 0.00 0.02 0.11 0.27 0.47 0.80 0.92 0.89 0.85 0.83 0.89 1.01 0.99 0.85 0.71 0.60 0.54 0.51 0.46 0.42 0.39 0.34 0.33 0.33 0.30 0.26 0.27 0.30 0.30 0.31 0.37 0.49 0.54 0.48 0.44 0.42 0.42", "r²SCAN, half a hole": "0.00 0.00 0.00 0.00 0.00 0.05 0.23 0.43 0.59 0.80 0.85 0.82 0.83 0.93 1.10 1.22 1.19 1.10 0.96 0.81 0.73 0.67 0.60 0.55 0.48 0.44 0.43 0.39 0.34 0.33 0.33 0.32 0.31 0.35 0.48 0.57 0.56 0.52 0.49 0.47 0.47", "LAK, whole hole": "0.00 0.00 0.00 0.00 0.00 0.03 0.14 0.29 0.56 0.89 0.92 0.84 0.79 0.80 0.88 0.97 0.92 0.80 0.69 0.57 0.51 0.48 0.44 0.40 0.36 0.33 0.31 0.31 0.29 0.26 0.26 0.30 0.31 0.32 0.37 0.46 0.50 0.46 0.44 0.43 0.43"}, "peaks_in_eV_(and_Mb)": {"r²SCAN, whole hole": "533.0 (0.92), 535.7 (1.03), 545.9 (0.54)", "r²SCAN, half a hole": "532.9 (0.85), 535.6 (1.22), 545.6 (0.58)", "LAK, whole hole": "532.8 (0.94), 535.5 (0.97), 545.9 (0.50)"}, "edge_eV": {"r²SCAN, whole hole": 531.43, "r²SCAN, half a hole": 531.04, "LAK, whole hole": 531.38}, "mean_energy_eV": {"r²SCAN, whole hole": 538.27, "r²SCAN, half a hole": 538.27, "LAK, whole hole": 538.2}}, "change_from_the_perfect_film_eV": {"edge": {"r²SCAN, whole hole": -0.45, "r²SCAN, half a hole": -0.53, "LAK, whole hole": -0.38}, "mean energy": {"r²SCAN, whole hole": -0.13, "r²SCAN, half a hole": -0.22, "LAK, whole hole": -0.12}}, "run_times": ["r²SCAN ground state, with core levels and field gradients, in VASP, 2 runs (155 to 156 atoms): 570 to 602 s each on 16 vCPUs (AMD EPYC).", "r²SCAN single point with a core hole, and its absorption at that density, in VASP, 2 runs (155 to 156 atoms): 2,208 to 2,218 s each on 16 vCPUs (AMD EPYC).", "r²SCAN single point with half a core hole, and its absorption at that density, in VASP, 2 runs (155 to 156 atoms): 1,953 to 2,238 s each on 16 vCPUs (AMD EPYC).", "LAK single point with a core hole, and its absorption at that density, in VASP, 2 runs (155 to 156 atoms): 1,430 to 1,964 s each on 16 vCPUs (AMD EPYC, Intel Xeon).", "LAK ground state, with core levels and field gradients, in VASP, 2 runs (155 to 156 atoms): 857 to 898 s each on 16 vCPUs (AMD EPYC)."]}